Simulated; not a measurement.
{"formula": "Zr2V4Ga3N3", "space_group": "C2/c", "property": "plasma frequency and Fermi velocity", "method": {"name": "r²SCAN", "program": "The DFT code and BoltzTraP2 26.3.1", "known_error": "In our tests on 28 metals, its plasma frequencies missed the measured ones by 13% in the median and were mostly too high, most of all in the magnets Fe and FeSn, at 1.7 and 2.6 times the measured."}, "notes": ["BoltzTraP2 interpolated the bands from 1469 irreducible k-points. The sums over the Fermi surface are at 300 K, without spin–orbit coupling. The plasma frequency is Drude's, unscreened. All electrons are taken to have one mean free path λ, which isn't calculated. Correlations that make electrons heavier are left out.", "These are the figures of the magnetic order that is given, and can change much with that order."], "caution": "The crystal's structure or ground state is in some doubt; see the notes after the results.", "values": {"plasma_frequency_eV": 1.55, "rms_fermi_velocity_1e5_m_per_s": 1.6, "resistivity_times_mean_free_path_1e-16_ohm_m2": 36.3, "lowest_plasma_frequency_eV": 1.01, "highest_plasma_frequency_eV": 1.78, "resistivity_times_mean_free_path_along_best_axis_1e-16_ohm_m2": 25.4, "resistivity_times_mean_free_path_along_worst_axis_1e-16_ohm_m2": 86.9}, "structure": {"cell": {"a": 9.07, "b": 5.252, "c": 13.223, "beta": 103.23}, "sites": [["Zr", "8f", 0.0439, 0.0819, 0.8869], ["V", "8f", 0.1094, 0.4167, 0.0757], ["V", "8f", 0.2245, 0.4178, 0.4243], ["Ga", "4e", 0, 0.4466, 0.25], ["Ga", "8f", 0.2353, 0.1519, 0.2501], ["N", "4c", 0.25, 0.25, 0], ["N", "8f", 0.0812, 0.2442, 0.4998]], "relaxed_in": "r²SCAN", "starting_structure": "a calculated one from the Open Quantum Materials Database"}, "ground_state": {"method": "r²SCAN", "program": "dft", "energy_above_hull_meV_per_atom": 0, "magnetic_order": "antiferromagnetic"}, "notes_on_the_results": {"notes": ["The plasma frequency is 1.78 eV along b, 1.74 at 5° from a and 1.01 at 5° from the normal to the ab plane, with a root mean square of 1.55. On their own k-mesh, these sums have 0.46 states per eV and atom at the Fermi level.", "The resistivity times λ is 25.4 × 10⁻¹⁶ Ω m² along b, 31.6 at 5° from a and 86.9 at 5° from the normal to the ab plane, with a harmonic mean of 36.3.", "The remaining notes are on the crystal's structure and ground state.", "Only some starts reach its moments, and DFT often gives such a metal moments that the real one lacks, so this one's may not be real."]}, "run_times": {"this_property": ["r²SCAN single point with band energies, 8 runs (24 atoms, 288 k-points, spin-polarised): from 2.2 min (bands at 70 k-points) to 9.6 min (bands at 734 k-points) on 16 vCPUs, summing to 39 min.", "BoltzTraP2, band interpolation and Boltzmann transport, 4 runs (24 atoms, 18 bands): from 4 s (188 irreducible k-points) to 17 s (1,469 irreducible k-points) on 4 vCPUs (AMD EPYC), summing to 31 s.", "Together these used 10 vCPU-hours."]}}